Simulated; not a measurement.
{"property": "adsorption energy", "adsorbate": "F2", "adsorbate_name": "fluorine", "adsorbate_formula": "F2", "surface": "dried amorphous SiO₂, with strained, exposed Si and 1.4 free OH per nm²", "series": ["Adsorption of fluorinating gases on dried amorphous SiO₂, with strained, exposed Si and 1.4 free OH per nm², changing the gas", "Adsorption of F2 on amorphous SiO₂, changing how the surface is ended"], "definition": "The energy of the slab with one adsorbate, less those of the relaxed clean slab and the free adsorbate, so that a negative one means binding. It has no zero-point, thermal or spin–orbit term.", "method": "Plane-wave PAW DFT, with a dipole correction and Gaussian smearing of 0.01 eV, extrapolated to none. r²SCAN+rVV10 relaxed the slabs at a cutoff of 570 eV with the Γ point. rev-vdW-DF2, RPBE-D3, HSE06-D3 and ωB97M-V are self-consistent single points on those structures, at 510 eV (570 for ωB97M-V). D3 is the dftd3 library's, with zero damping for RPBE and Becke–Johnson damping for HSE06. The free adsorbate is in a box, at Γ. The DFT code's cutoffs are the middle of a smooth edge, and its single points have its search for lower electronic states. The slab's runs have no spin, and that with the adsorbate was tested for a magnetic state.", "slab": "The slab was cut from a glass that the learned potential PET-MAD-S 1.6 quenched from the melt, and that r²SCAN+rVV10 relaxed to zero stress. Its lower part is held, and the cut bonds there are capped with H or OH. That potential chose which silanols to condense, and annealed the top, and r²SCAN+rVV10 then chose among several forms. Its cell has 58 O, 29 Si and 8 H, and one adsorbate on one side, which is 0.69 per nm².", "search": "The learned potential PET-MAD with D3 proposed poses from 80 starts and 24 further moves, and a second search proposed other sites for a product. DFT took a few steps in 13 trials, and went on to relax 7. The search was for the whole molecule, and didn't look for its reactions, whose products may lie much lower. Starts were put in contact, so a barrier may lie between the gas and a structure here.", "known_errors": "Against 14 measured energies of small molecules on hydroxylated silica, r²SCAN+rVV10 failed our check. It missed them by 0.51 eV on average (95% of their mean), mostly binding too strongly, and changes between like cases by 0.30 eV (326%). The other methods' errors in the energies were 83% in rev-vdW-DF2, 78% in RPBE-D3, 101% in HSE06-D3 and 93% in ωB97M-V. All but one of those cases set a powder against the best site of a small patch of glass, which has deep hollows and strained Si. They leave out additions across a Si–O bond, by a rule made after the first results. On quartz, the one crystal, r²SCAN+rVV10's error was 5%. None of those adsorbates had F. In 76 adsorptions of molecules on silicon and, less often, its oxide and nitride, mostly weak ones, the mean differences from our values corrected to CCSD(T) were 8% (0.05 eV) for r²SCAN+rVV10, 10% for rev-vdW-DF2, 12% for ωB97M-V, 15% for RPBE-D3 and 17% for HSE06-D3. In 70 random cases, two searches that were at least as thorough as this one differed by over 0.05 eV in five (by up to 1.2 eV, or about 50%), and in a sixth only one of them found a minimum with the molecule whole. So a lower structure is missed in a few per cent or more. In 25 cases, 1.3 to 2 times the area moved the energy by 0.02 eV on average (1%), and 0.19 at most. In 27 cases on nine crystalline faces, a slab half as thick again moved it by 0.01 eV on average (1%) and 0.08 at most, but on rutile TiO₂(110) the thickness moved it by up to 0.3 eV (12%). ", "notes": ["This is one patch of 1.5 nm² of one glass, whose sites differ from each other and from other patches'. It has strained small rings, and hollows about 5 Å deep. Its two silanols are a vicinal pair, with no hydrogen bond. One top Si is strongly flattened, and may be unusually reactive.", "The energies here count from a higher, metastable form."], "adsorption_energy_eV": {"r²SCAN+rVV10": -0.29, "rev-vdW-DF2": -0.21, "RPBE-D3": -0.09, "HSE06-D3": -0.11, "ωB97M-V": -0.22}, "agreement": "The 5 functionals agree on the sign. They span 0.20 eV, or 69% of r²SCAN+rVV10's value.", "lower_product_from_another_start": {"about": "So in r²SCAN+rVV10 the whole adsorbate is at best metastable. The barrier to this wasn't calculated and may be high, and other products may lie lower.", "binding": "It is split into 2 × F (bonded to the surface's Si). Within the adsorbate 1 F–F bond opened. Within the slab 2 Si–O bonds opened and 1 O–O bond formed.", "energy_from_the_same_zero_eV": {"r²SCAN+rVV10": -6.23, "rev-vdW-DF2": -5.85, "RPBE-D3": -5.75, "HSE06-D3": -6.11, "ωB97M-V": -6.11}}, "in_r²SCAN+rVV10": {"geometry": {"about": "A bond here is a distance within 0.4 Å of the sum of two covalent radii, or 0.3 Å with H.", "binding": "No atom of it is within bonding distance of the surface, and it has no ordinary hydrogen bond.", "pair_that_comes_nearest_to_a_bond_ang": {"adsorbate F to surface O": 2.53}, "height_of_its_lowest_F_over_the_outermost_O_ang": -3.36, "its_most_changed_bonds_free_and_adsorbed_ang": {"F–F": [[1.397, 1.407]]}, "largest_move_in_the_slab_but_for_H_ang": {"O": 0.04}, "shortest_distance_to_its_periodic_images_ang": 11.61}, "parts_of_the_energy_eV": {"straining_the_slab": 0.0, "straining_the_adsorbate": 0.0, "joining_the_two_in_those_shapes": -0.29}, "rVV10's_term_within_the_whole_eV": -0.16, "bader_charges_e": {"net_on_the_adsorbate's_atoms": -0.04}, "dipole_of_the_free_adsorbate_debye": 0.0, "shift_of_the_vacuum_level_on_adsorption_eV": 0.03, "vibrations": {"about": "Harmonic and unscaled. The slab is fixed. Modes against the surface are rough, and those under 100 cm⁻¹ aren't listed.", "free_per_cm": [1048], "adsorbed_per_cm": [978, 156, 106], "change_of_zero_point_energy_on_adsorption_eV": 0.02}, "structure": {"about": "In Å, from the slab's nearest atom, with z along the outward normal.", "cell_ang": [[12.048, 0.0, 0.0], [-0.184, 12.041, 0.0], [0.0, 0.0, 27.0]], "adsorbate": ["F 0.50 0.74 2.37", "F 0.68 1.25 3.67"], "nearest_atoms_of_the_slab": ["O 0.00 0.00 0.00", "O -0.25 3.44 1.67", "O 2.90 -0.73 3.19", "O 2.26 -1.06 0.65", "O -2.56 0.93 2.69", "O 3.73 2.19 3.13", "O 2.86 2.92 5.56", "O 3.52 0.47 5.28", "Si 1.01 -1.20 -0.37", "O 2.12 4.17 2.53", "Si 3.90 1.99 4.75", "Si 3.40 -1.18 1.75", "Si -1.36 0.60 -0.64", "Si 3.20 -1.05 4.76", "O -1.26 2.19 -0.47", "Si -2.97 -0.37 1.77", "O 3.04 2.71 0.55", "Si -1.48 3.35 0.61", "O -2.24 -1.76 2.23", "H 2.82 3.85 5.36", "Si 3.40 3.31 2.01", "O 1.92 -2.12 4.99", "O -2.59 -0.05 0.21", "Si 0.71 4.73 1.96", "O -2.40 3.61 3.69"]}}, "orbital_levels_from_the_vacuum_eV": {"about": "A thin slab's edges differ from a thick crystal's, and may be those of either face. An empty level within 1.2 eV of the vacuum is left out.", "r²SCAN+rVV10": {"clean_slab_over_the_whole_zone": {"highest_filled": -8.0, "lowest_empty": -2.19}, "free_adsorbate": {"highest_filled": -9.88, "lowest_empty": -5.14}, "with_the_adsorbate_on_the_mesh": {"highest_filled": -8.02, "lowest_empty": -5.15, "shares_of_those_on_the_adsorbate": [0.0, 0.97]}}, "HSE06": {"clean_slab_over_the_whole_zone": {"highest_filled": -8.93, "lowest_empty": -2.01}, "free_adsorbate": {"highest_filled": -11.32, "lowest_empty": -4.13}, "with_the_adsorbate_on_the_mesh": {"highest_filled": -8.95, "lowest_empty": -4.1, "shares_of_those_on_the_adsorbate": [0.0, 0.97]}}}, "runs_below": "They are those on the slab with its adsorbate, and any that ran out of memory. The references' had like inputs, and are left out with their warnings. The first steps were stopped after six on purpose, which the DFT code can call a failure.", "run_times": ["search for poses with the learned potential PET-MAD-S 1.6.0 and D3 (97 atoms): 1,093 s on 16 vCPUs (AMD EPYC).", "r²SCAN+rVV10 first steps from several poses in the DFT code, 4 runs (97 atoms): 173 to 578 s each on 8 vCPUs (AMD EPYC, Intel Xeon).", "r²SCAN+rVV10 relaxation, 5 runs (97 atoms): 59 to 109 s each on 8 vCPUs (AMD EPYC, Intel Xeon).", "relaxations with a learned potential, and not DFT (97 atoms): 25 s on one shared H100.", "r²SCAN+rVV10 forces at displaced structures, for vibrations, in the DFT code (97 atoms): 210 s on 8 vCPUs (AMD EPYC).", "r²SCAN+rVV10 single point, 3 runs (97 atoms): 70 to 438 s each on 8 vCPUs (AMD EPYC, Intel Xeon).", "rev-vdW-DF2 and RPBE single points, 2 runs (97 atoms): 33 to 35 s each on 8 vCPUs (AMD EPYC, Intel Xeon).", "HSE06 single point, 2 runs (97 atoms): 221 to 322 s each on 8 vCPUs (AMD EPYC, Intel Xeon).", "ωB97M-V single point, 2 runs (97 atoms): 623 to 1,491 s each on 8 vCPUs (AMD EPYC, Intel Xeon)."]}